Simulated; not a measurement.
{"formula": "K2CeSi6O15", "space_group": "C2/c", "property": "refractive index and optical absorption", "method": {"name": "r²SCAN by independent particles, moved to HSE06's gap, without excitons, local fields, phonons or spin–orbit coupling", "program": "dft", "known_error": "In our tests on 54 crystals with direct gaps over 1.2 eV, it missed the refractive index measured below the gap by 3% on average, while Abbe numbers were about a quarter too high, and absorption near the edge was often only half the measured."}, "notes": ["r²SCAN misplaces the f levels of Ce, so the transitions from or to them are unreliable.", "The onsets share the error of HSE06's gap. In our three tests on gaps that end in an empty f level, HSE06 without spin–orbit coupling lay 0 to 1.1 eV above the measured optical gap.", "Coordinates of k are in the reciprocal axes of the conventional cell.", "The remaining notes are on the crystal's structure and ground state.", "The gap in r²SCAN is typically 20 to 30% too narrow, by our tests."], "caution": "Some of these results are doubtful; see the notes after them.", "values": {"refractive_index_at_long_wavelengths": 1.6, "electronic_permittivity": 2.57, "refractive_index_at_589_nm": 1.62, "refractive_index_at_589_nm_by_polarisation": {"at 17° from a": 1.61, "at 59° from c": 1.62, "along b": 1.64}, "birefringence_at_long_wavelengths": 0.018, "birefringence_at_589_nm": 0.02, "abbe_number": 42, "onset_of_direct_absorption_at_1_per_μm_eV": 4.53, "onset_above_band_gap_eV": 0.2, "onset_of_direct_absorption_at_10_per_μm_eV": 4.61, "direct_absorption_at_589_nm_per_μm": 0, "efficiency_of_an_ideal_solar_cell_0.5_μm_thick_by_direct_absorption_percent": 0.0}, "structure": {"cell": {"a": 17.609, "b": 8.726, "c": 11.868, "beta": 132.15}, "sites": [["K", "8f", 0.0771, 0.1749, -0.0013], ["Ce", "4e", 0, 0.166, 0.25], ["Si", "8f", 0.0958, 0.4673, 0.7732], ["Si", "8f", 0.1651, 0.2618, 0.6444], ["Si", "8f", 0.225, 0.0307, 0.8777], ["O", "4e", 0, 0.6067, 0.25], ["O", "8f", 0.0809, 0.3527, 0.2426], ["O", "8f", 0.0916, 0.149, 0.5027], ["O", "8f", 0.0952, 0.3727, 0.6548], ["O", "8f", 0.1064, 0.021, 0.7929], ["O", "8f", 0.202, 0.4245, 0.9436], ["O", "8f", 0.2364, 0.3695, 0.6372], ["O", "8f", 0.2443, 0.1648, 0.8027]], "relaxed_in": "r²SCAN", "starting_structure": "a measured one from the Crystallography Open Database"}, "ground_state": {"method": "r²SCAN", "program": "dft", "energy_above_hull_meV_per_atom": 0, "magnetic_order": "none"}, "notes_on_the_results": {"notes": ["Every transition is moved up by 1.70 eV, which makes the least direct gap 4.33 eV, as in HSE06. That is also its band gap.", "The transition across r²SCAN's least direct gap, at a point near k = (0.79, 0, −0.6), is forbidden or nearly so: its Kane energy 2|p|²/m is under 0.01 eV. No transition at that point up to 3.0 eV higher has a mean Kane energy of 1 eV.", "The polarisations' onsets lie close together: their spread, from where one reaches 1 per μm to where all do, is 0.07 eV.", "Up to 11 eV, the mean ε₂, smoothed by 0.1 eV, has peaks of 0.94 at 5.1 eV, 0.44 at 7.2 eV and 2.2 at 9.9 eV.", "Spin–orbit coupling, which is left out, narrows the band gap by 0.07 eV, and may move the onsets by as much."]}, "run_times": {"this_property": ["HSE06 single point with band energies (48 atoms, 18 k-points, bands at 6 k-points): 5.9 min on 32 vCPUs (AMD EPYC).", "r²SCAN single point with independent-particle optics (48 atoms, 36 k-points, 312 bands, k·p interpolation between the k-points): 45 s on 16 vCPUs (AMD EPYC).", "r²SCAN single point with independent-particle optics (48 atoms, 36 k-points, 1 k-point for the optics, 99 empty bands): 40 s on 16 vCPUs (AMD EPYC).", "Together these used 3.5 vCPU-hours."]}}